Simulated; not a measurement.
{"formula": "Hf4C2PS", "space_group": "P-6m2", "property": "electric field gradients and quadrupole couplings", "method": {"name": "r²SCAN", "program": "dft", "known_error": "In our tests on 74 crystals, 83 quadrupole couplings of various elements lay typically 10% from the measured ones, and within 25% four times in five, though small ones can be far off."}, "notes": ["The gradients are for atoms at rest. Vzz is the tensor's principal value of largest size. A coupling is the size of eQVzz/h, for the isotope's tabulated quadrupole moment Q (Stone, IAEA, INDC(NDS)-0833, 2021). A site's number counts its element's sites in the structure's order.", "Spin–orbit coupling is left out, which can move the gradients at and beside Hf. In our tests it moved some heavy elements' by next to nothing, and Bi's in Bi₂Se₃ by over half."], "caution": "Some of these results are doubtful; see the notes after them.", "structure": {"cell": {"a": 3.398, "c": 12.011}, "sites": [["Hf", "2g", 0, 0, 0.3498], ["Hf", "2h", "1/3", "2/3", 0.146], ["C", "2i", "2/3", "1/3", 0.2513], ["P", "1a", 0, 0, 0], ["S", "1d", "1/3", "2/3", 0.5]], "relaxed_in": "r²SCAN", "starting_structure": "a calculated one from the Open Quantum Materials Database"}, "values": {"sites": {"Hf1": {"Vzz_1e21_V_per_m2": 3.26, "asymmetry": 0.0, "isotope": "177Hf", "quadrupole_coupling_size_MHz": 266, "highest_NQR_line_MHz": 57.0}, "Hf2": {"Vzz_1e21_V_per_m2": -4.07, "asymmetry": 0.0, "isotope": "177Hf", "quadrupole_coupling_size_MHz": 331, "highest_NQR_line_MHz": 71.0}, "C": {"Vzz_1e21_V_per_m2": 0.34, "asymmetry": 0.0}, "P": {"Vzz_1e21_V_per_m2": 0.07, "asymmetry": 0.0}, "S": {"Vzz_1e21_V_per_m2": 2.8, "asymmetry": 0.0, "Vzz_axis": "along c", "isotope": "33S", "quadrupole_coupling_size_MHz": 4.7, "highest_NQR_line_MHz": 2.35}}}, "ground_state": {"method": "r²SCAN", "program": "dft", "energy_above_hull_meV_per_atom": 22, "magnetic_order": "none"}, "notes_on_the_results": {"notes": ["By Löwdin's projections, S's p orbital along the axis of Vzz holds 1.52 electrons, and the two across it 1.57 each on average. These counts move charge from anions to cations, so they compare only between sites with like neighbours, and to about 0.03 electron. In our tests an imbalance of under 0.2 electron followed the gradient poorly.", "At Hf1, Hf2, C and P, a coarser mesh of k-points may change the gradient by up to a quarter, or by 0.04 × 10²¹ V/m² where it is small."]}, "run_times": {"this_property": ["r²SCAN single point with electric field gradients (8 atoms, 4,032 k-points): 22 s on 16 vCPUs (AMD EPYC).", "r²SCAN single point with electric field gradients (8 atoms, 2,166 k-points): 45 s on 4 vCPUs (AMD EPYC).", "r²SCAN single point (8 atoms, 900 k-points): 41 s on 4 vCPUs (AMD EPYC).", "Together these used 12 vCPU-minutes."]}}